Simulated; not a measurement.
{"formula": "YAs3O9", "space_group": "Cc", "property": "electric field gradients and quadrupole couplings", "method": {"name": "r²SCAN", "program": "dft", "known_error": "In our tests on 74 crystals, 83 quadrupole couplings of various elements lay typically 10% from the measured ones, and within 25% four times in five, though small ones can be far off."}, "notes": ["The gradients are for atoms at rest. Vzz is the tensor's principal value of largest size. A coupling is the size of eQVzz/h, for the isotope's tabulated quadrupole moment Q (Stone, IAEA, INDC(NDS)-0833, 2021). A site's number counts its element's sites in the structure's order.", "The remaining notes are on the crystal's structure and ground state.", "The gap in r²SCAN is typically 20 to 30% too narrow, by our tests."], "caution": "Some of these results are doubtful; see the notes after them.", "structure": {"cell": {"a": 14.724, "b": 6.96, "c": 10.48, "beta": 128.08}, "sites": [["Y", "4a", 0, 0.2298, 0], ["As", "4a", 0.1464, 0.4187, 0.8317], ["As", "4a", 0.2606, 0.0714, 0.7826], ["As", "4a", 0.3542, 0.3905, 0.6691], ["O", "4a", 0.0558, 0.3177, 0.8525], ["O", "4a", 0.0982, 0.4853, 0.1577], ["O", "4a", 0.1304, 0.0138, 0.6216], ["O", "4a", 0.2212, 0.4001, 0.4761], ["O", "4a", 0.2581, 0.2569, 0.8939], ["O", "4a", 0.3413, 0.1626, 0.7252], ["O", "4a", 0.3435, 0.0946, 0.4151], ["O", "4a", 0.3607, 0.4456, 0.287], ["O", "4a", 0.463, 0.3802, 0.6642]], "relaxed_in": "r²SCAN", "starting_structure": "a guess, made by putting other elements into another crystal's structure, and relaxing or resizing it with learned potentials"}, "values": {"sites": {"Y": {"Vzz_1e21_V_per_m2": 3.07, "asymmetry": 0.91}, "As1": {"Vzz_1e21_V_per_m2": -16.0, "asymmetry": 0.59, "Vzz_axis": "at 30° to its shortest bond (to O)", "isotope": "75As", "quadrupole_coupling_size_MHz": 120, "highest_NQR_line_MHz": 63.6}, "As2": {"Vzz_1e21_V_per_m2": -15.6, "asymmetry": 0.68, "Vzz_axis": "at 29° to its shortest bond (to O)", "isotope": "75As", "quadrupole_coupling_size_MHz": 117, "highest_NQR_line_MHz": 63.1}, "As3": {"Vzz_1e21_V_per_m2": -15.1, "asymmetry": 0.6, "Vzz_axis": "at 31° to its shortest bond (to O)", "isotope": "75As", "quadrupole_coupling_size_MHz": 114, "highest_NQR_line_MHz": 60.3}, "O1": {"Vzz_1e21_V_per_m2": 14.2, "asymmetry": 0.03, "isotope": "17O", "quadrupole_coupling_size_MHz": 8.82, "highest_NQR_line_MHz": 2.65}, "O2": {"Vzz_1e21_V_per_m2": 14.4, "asymmetry": 0.18, "isotope": "17O", "quadrupole_coupling_size_MHz": 8.91, "highest_NQR_line_MHz": 2.66}, "O3": {"Vzz_1e21_V_per_m2": 14.3, "asymmetry": 0.05, "isotope": "17O", "quadrupole_coupling_size_MHz": 8.87, "highest_NQR_line_MHz": 2.66}, "O4": {"Vzz_1e21_V_per_m2": 15.7, "asymmetry": 0.62, "isotope": "17O", "quadrupole_coupling_size_MHz": 9.74, "highest_NQR_line_MHz": 2.75}, "O5": {"Vzz_1e21_V_per_m2": 15.1, "asymmetry": 0.66, "isotope": "17O", "quadrupole_coupling_size_MHz": 9.32, "highest_NQR_line_MHz": 2.61}, "O6": {"Vzz_1e21_V_per_m2": 15.4, "asymmetry": 0.58, "isotope": "17O", "quadrupole_coupling_size_MHz": 9.5, "highest_NQR_line_MHz": 2.69}, "O7": {"Vzz_1e21_V_per_m2": 14.4, "asymmetry": 0.15, "isotope": "17O", "quadrupole_coupling_size_MHz": 8.91, "highest_NQR_line_MHz": 2.66}, "O8": {"Vzz_1e21_V_per_m2": 13.9, "asymmetry": 0.08, "isotope": "17O", "quadrupole_coupling_size_MHz": 8.6, "highest_NQR_line_MHz": 2.58}, "O9": {"Vzz_1e21_V_per_m2": 14.3, "asymmetry": 0.14, "isotope": "17O", "quadrupole_coupling_size_MHz": 8.88, "highest_NQR_line_MHz": 2.65}}}, "ground_state": {"method": "r²SCAN", "program": "dft", "energy_above_hull_meV_per_atom": 46, "magnetic_order": "none"}, "notes_on_the_results": {"notes": ["By Löwdin's projections, As1's p orbital along the axis of Vzz holds 0.65 electrons, and the two across it 0.64 each on average; As2's p orbital along the axis of Vzz holds 0.64 electrons, and the two across it 0.65 each on average; As3's p orbital along the axis of Vzz holds 0.65 electrons, and the two across it 0.65 each on average. These counts move charge from anions to cations, so they compare only between sites with like neighbours, and to about 0.03 electron. In our tests an imbalance of under 0.2 electron followed the gradient poorly.", "Where the asymmetry is near 1, Vzz's sign and axis say little."]}, "run_times": {"this_property": ["r²SCAN single point with electric field gradients (26 atoms, 96 k-points): 19 s on 16 vCPUs (AMD EPYC).", "r²SCAN single point (26 atoms, 96 k-points): 28 s on 16 vCPUs (AMD EPYC).", "Together these used 13 vCPU-minutes."]}}